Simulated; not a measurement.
{"material": "amorphous Ca₀.₈Si₀.₂O₁.₀₃N₀.₁₁ on 4H-SiC", "family": "amorphous insulators on GaN and silicon carbide", "design": {"channel": "4H-SiC", "host": "Ca", "guest": "Si", "share": 0.2, "nitrogen": 0.1}, "what": "one periodic stack of amorphous Ca₀.₈Si₀.₂O₁.₀₃N₀.₁₁ and 4H-SiC(0001), with two interfaces", "formula": "Ca40C120H24N6O63Si130", "method": "Quenched from the melt with the learned potential PET-MAD, and partly relaxed in r²SCAN with the channel's inner planes held. The barriers use this stack's line-up, HSE06 edges for the channel, and dielectric-dependent PBE0 edges for the vibrating glass. The channel is two mirrored halves, whose backs are capped with hydrogen and face each other across a gap.", "check_against_measurements": {"summary": "Barriers for holes were compared with 18 photoemission values from three groups, mostly of simple oxides on GaN. A change of insulator within one group's values was 0.63 eV off, against 1.03 eV for predicting no change, but among the metal oxides alone it was hardly better than predicting no change. Barriers for electrons failed the same check (1.6 eV off, no better than no change), and oxynitrides, the interface's own dipole and the other properties are unchecked.", "properties": {"barrier for holes": {"bar": "missed, with an error in a change of 0.63 eV, where 0.5 was allowed and predicting no change gives 1.03", "least_change_taken_as_resolved": "0.65 eV"}}, "failed": {"barrier for electrons": "an error in a change of 1.63 eV, against a bar of 0.50 and 1.60 for predicting no change"}}, "caveats": ["By our own rule, a cell is partly crystallised if its cations' strongest Bragg peak is over half a perfect crystal's. Glassy ones have 0.15 to 0.4 of it, and some lie between.", "The hybrid's gaps of these glasses can miss those of real films by about 2 eV either way. Silica's is 9.9 eV against a measured 8.9 (Afanas'ev and Stesmans, 2000), and MgO's barriers on GaN are 2.3 eV for holes and 0.1 for electrons, against a measured 1.2 and 2.8 (Supardan and colleagues, 2019)."], "caution": "Some of these results are doubtful; see the notes after them.", "quench_ps": 13.8, "partly_crystallised": false, "strongest_bragg_peak_of_the_cations": 0.182, "barriers_ev": {"electrons": 1.169, "holes": 0.129}, "r2scan_gap_at_one_k_point_ev": 0.56, "largest_force_left_ev_angstrom": 0.543, "structure_from_learned_potential": {"lattice_angstrom": [[9.228, 5.328, 0.0], [-9.228, 5.328, 0.0], [0.0, 0.0, 48.567]], "sites_fractional": [["Si", 0.0043, 0.5006, 0.5652], ["Si", 0.1708, 0.833, 0.5569], ["Si", 0.0021, 0.0069, 0.5647], ["Si", 0.1693, 0.3352, 0.5649], ["Si", 0.3407, 0.6756, 0.5664], ["Si", 0.3318, 0.163, 0.5654], ["Si", 0.4994, 0.4973, 0.5671], ["Si", 0.6704, 0.8368, 0.5666], ["Si", 0.5118, 0.0073, 0.5654], ["Si", 0.671, 0.3362, 0.5642], ["Si", 0.8397, 0.6696, 0.5664], ["Si", 0.8373, 0.1702, 0.5624], ["C", 0.1702, 0.6661, 0.5511], ["C", 0.3405, 0.0009, 0.5519], ["C", 0.1698, 0.1687, 0.5512], ["C", 0.3372, 0.505, 0.5528], ["C", 0.5059, 0.8391, 0.5523], ["C", 0.5006, 0.3318, 0.5527], ["C", 0.6701, 0.6674, 0.5536], ["C", 0.8347, 0.0013, 0.5513], ["C", 0.6703, 0.1709, 0.5505], ["C", 0.8375, 0.5034, 0.5522], ["C", 0.0037, 0.8373, 0.5519], ["C", 0.0037, 0.3359, 0.551], ["Si", 0.1673, 0.6655, 0.5118], ["Si", 0.3355, 0.0009, 0.512], ["Si", 0.1672, 0.1676, 0.5126], ["Si", 0.3345, 0.5012, 0.5134], ["Si", 0.5015, 0.8343, 0.5131], ["Si", 0.4998, 0.3335, 0.5132], ["Si", 0.6666, 0.6663, 0.5137], ["Si", 0.8333, 0.0, 0.5125], ["Si", 0.667, 0.1671, 0.512], ["Si", 0.8334, 0.5003, 0.5129], ["Si", 0.9996, 0.8338, 0.512], ["Si", 0.0006, 0.3337, 0.5124], ["C", 0.1667, 0.5, 0.4996], ["C", 0.3333, 0.8333, 0.4996], ["C", 0.1667, 1.0, 0.4996], ["C", 0.3333, 0.3333, 0.4996], ["C", 0.5, 0.6667, 0.4996], ["C", 0.5, 0.1667, 0.4996], ["C", 0.6667, 0.5, 0.4996], ["C", 0.8333, 0.8333, 0.4996], ["C", 0.6667, 1.0, 0.4996], ["C", 0.8333, 0.3333, 0.4996], ["C", 0.0, 0.6667, 0.4996], ["C", 0.0, 0.1667, 0.4996], ["Si", 0.1667, 0.5, 0.4606], ["Si", 0.3333, 0.8333, 0.4606], ["Si", 0.1667, 1.0, 0.4606], ["Si", 0.3333, 0.3333, 0.4606], ["Si", 0.5, 0.6667, 0.4606], ["Si", 0.5, 0.1667, 0.4606], ["Si", 0.6667, 0.5, 0.4606], ["Si", 0.8333, 0.8333, 0.4606], ["Si", 0.6667, 1.0, 0.4606], ["Si", 0.8333, 0.3333, 0.4606], ["Si", 0.0, 0.6667, 0.4606], ["Si", 0.0, 0.1667, 0.4606], ["C", 0.1667, 0.6667, 0.4476], ["C", 0.3333, 0.0, 0.4476], ["C", 0.1667, 0.1667, 0.4476], ["C", 0.3333, 0.5, 0.4476], ["C", 0.5, 0.8333, 0.4476], ["C", 0.5, 0.3333, 0.4476], ["C", 0.6667, 0.6667, 0.4476], ["C", 0.8333, 0.0, 0.4476], ["C", 0.6667, 0.1667, 0.4476], ["C", 0.8333, 0.5, 0.4476], ["C", 0.0, 0.8333, 0.4476], ["C", 0.0, 0.3333, 0.4476], ["Si", 0.1667, 0.6667, 0.4087], ["Si", 0.3333, 0.0, 0.4087], ["Si", 0.1667, 0.1667, 0.4087], ["Si", 0.3333, 0.5, 0.4087], ["Si", 0.5, 0.8333, 0.4087], ["Si", 0.5, 0.3333, 0.4087], ["Si", 0.6667, 0.6667, 0.4087], ["Si", 0.8333, 0.0, 0.4087], ["Si", 0.6667, 0.1667, 0.4087], ["Si", 0.8333, 0.5, 0.4087], ["Si", 0.0, 0.8333, 0.4087], ["Si", 0.0, 0.3333, 0.4087], ["C", 1.0, 0.5, 0.3959], ["C", 0.1667, 0.8333, 0.3959], ["C", 0.0, 0.0, 0.3959], ["C", 0.1667, 0.3333, 0.3959], ["C", 0.3333, 0.6667, 0.3959], ["C", 0.3333, 0.1667, 0.3959], ["C", 0.5, 0.5, 0.3959], ["C", 0.6667, 0.8333, 0.3959], ["C", 0.5, 1.0, 0.3959], ["C", 0.6667, 0.3333, 0.3959], ["C", 0.8333, 0.6667, 0.3959], ["C", 0.8333, 0.1667, 0.3959], ["Si", 1.0, 0.5, 0.3569], ["Si", 0.1667, 0.8333, 0.3569], ["Si", 0.0, 0.0, 0.3569], ["Si", 0.1667, 0.3333, 0.3569], ["Si", 0.3333, 0.6667, 0.3569], ["Si", 0.3333, 0.1667, 0.3569], ["Si", 0.5, 0.5, 0.3569], ["Si", 0.6667, 0.8333, 0.3569], ["Si", 0.5, 1.0, 0.3569], ["Si", 0.6667, 0.3333, 0.3569], ["Si", 0.8333, 0.6667, 0.3569], ["Si", 0.8333, 0.1667, 0.3569], ["C", 0.1667, 0.6667, 0.3439], ["C", 0.3333, 0.0, 0.3439], ["C", 0.1667, 0.1667, 0.3439], ["C", 0.3333, 0.5, 0.3439], ["C", 0.5, 0.8333, 0.3439], ["C", 0.5, 0.3333, 0.3439], ["C", 0.6667, 0.6667, 0.3439], ["C", 0.8333, 0.0, 0.3439], ["C", 0.6667, 0.1667, 0.3439], ["C", 0.8333, 0.5, 0.3439], ["C", 0.0, 0.8333, 0.3439], ["C", 0.0, 0.3333, 0.3439], ["H", 0.1667, 0.6667, 0.3219], ["H", 0.3333, 0.0, 0.3219], ["H", 0.1667, 0.1667, 0.3219], ["H", 0.3333, 0.5, 0.3219], ["H", 0.5, 0.8333, 0.3219], ["H", 0.5, 0.3333, 0.3219], ["H", 0.6667, 0.6667, 0.3219], ["H", 0.8333, 0.0, 0.3219], ["H", 0.6667, 0.1667, 0.3219], ["H", 0.8333, 0.5, 0.3219], ["H", 0.0, 0.8333, 0.3219], ["H", 0.0, 0.3333, 0.3219], ["Si", 0.9991, 0.5042, 0.0004], ["Si", 0.1633, 0.8339, 0.0019], ["Si", 0.9957, 0.0014, 0.9973], ["Si", 0.1643, 0.3322, 0.0067], ["Si", 0.3306, 0.6677, 0.0015], ["Si", 0.3319, 0.1672, 0.9989], ["Si", 0.4984, 0.4973, 0.0032], ["Si", 0.6617, 0.8293, 0.0002], ["Si", 0.4947, 0.0002, 0.9971], ["Si", 0.6638, 0.332, 0.9966], ["Si", 0.827, 0.667, 0.9979], ["Si", 0.8251, 0.1606, 0.9983], ["C", 0.1644, 0.6665, 0.0142], ["C", 0.3308, 0.0006, 0.0126], ["C", 0.1639, 0.1652, 0.0128], ["C", 0.3307, 0.5003, 0.0137], ["C", 0.4972, 0.8343, 0.0122], ["C", 0.4987, 0.3307, 0.0129], ["C", 0.6641, 0.666, 0.0143], ["C", 0.8292, 0.9976, 0.0122], ["C", 0.6623, 0.1656, 0.0115], ["C", 0.831, 0.5002, 0.0114], ["C", 0.9956, 0.8342, 0.0117], ["C", 0.9957, 0.3328, 0.0115], ["Si", 0.1661, 0.667, 0.0526], ["Si", 0.3338, 0.0006, 0.0516], ["Si", 0.1661, 0.1654, 0.0523], ["Si", 0.3334, 0.5006, 0.0531], ["Si", 0.5, 0.8346, 0.0515], ["Si", 0.5007, 0.3323, 0.0517], ["Si", 0.6674, 0.6671, 0.0524], ["Si", 0.8321, 0.999, 0.0513], ["Si", 0.6652, 0.1661, 0.0508], ["Si", 0.8325, 0.5002, 0.0511], ["Si", 0.9984, 0.8334, 0.0512], ["Si", 0.9983, 0.333, 0.0522], ["C", 0.1667, 0.5, 0.0647], ["C", 0.3333, 0.8333, 0.0647], ["C", 0.1667, 1.0, 0.0647], ["C", 0.3333, 0.3333, 0.0647], ["C", 0.5, 0.6667, 0.0647], ["C", 0.5, 0.1667, 0.0647], ["C", 0.6667, 0.5, 0.0647], ["C", 0.8333, 0.8333, 0.0647], ["C", 0.6667, 1.0, 0.0647], ["C", 0.8333, 0.3333, 0.0647], ["C", 0.0, 0.6667, 0.0647], ["C", 0.0, 0.1667, 0.0647], ["Si", 0.1667, 0.5, 0.1037], ["Si", 0.3333, 0.8333, 0.1037], ["Si", 0.1667, 1.0, 0.1037], ["Si", 0.3333, 0.3333, 0.1037], ["Si", 0.5, 0.6667, 0.1037], ["Si", 0.5, 0.1667, 0.1037], ["Si", 0.6667, 0.5, 0.1037], ["Si", 0.8333, 0.8333, 0.1037], ["Si", 0.6667, 1.0, 0.1037], ["Si", 0.8333, 0.3333, 0.1037], ["Si", 0.0, 0.6667, 0.1037], ["Si", 0.0, 0.1667, 0.1037], ["C", 0.1667, 0.6667, 0.1167], ["C", 0.3333, 0.0, 0.1167], ["C", 0.1667, 0.1667, 0.1167], ["C", 0.3333, 0.5, 0.1167], ["C", 0.5, 0.8333, 0.1167], ["C", 0.5, 0.3333, 0.1167], ["C", 0.6667, 0.6667, 0.1167], ["C", 0.8333, 0.0, 0.1167], ["C", 0.6667, 0.1667, 0.1167], ["C", 0.8333, 0.5, 0.1167], ["C", 0.0, 0.8333, 0.1167], ["C", 0.0, 0.3333, 0.1167], ["Si", 0.1667, 0.6667, 0.1555], ["Si", 0.3333, 0.0, 0.1555], ["Si", 0.1667, 0.1667, 0.1555], ["Si", 0.3333, 0.5, 0.1555], ["Si", 0.5, 0.8333, 0.1555], ["Si", 0.5, 0.3333, 0.1555], ["Si", 0.6667, 0.6667, 0.1555], ["Si", 0.8333, 0.0, 0.1555], ["Si", 0.6667, 0.1667, 0.1555], ["Si", 0.8333, 0.5, 0.1555], ["Si", 0.0, 0.8333, 0.1555], ["Si", 0.0, 0.3333, 0.1555], ["C", 1.0, 0.5, 0.1684], ["C", 0.1667, 0.8333, 0.1684], ["C", 0.0, 0.0, 0.1684], ["C", 0.1667, 0.3333, 0.1684], ["C", 0.3333, 0.6667, 0.1684], ["C", 0.3333, 0.1667, 0.1684], ["C", 0.5, 0.5, 0.1684], ["C", 0.6667, 0.8333, 0.1684], ["C", 0.5, 1.0, 0.1684], ["C", 0.6667, 0.3333, 0.1684], ["C", 0.8333, 0.6667, 0.1684], ["C", 0.8333, 0.1667, 0.1684], ["Si", 1.0, 0.5, 0.2074], ["Si", 0.1667, 0.8333, 0.2074], ["Si", 0.0, 0.0, 0.2074], ["Si", 0.1667, 0.3333, 0.2074], ["Si", 0.3333, 0.6667, 0.2074], ["Si", 0.3333, 0.1667, 0.2074], ["Si", 0.5, 0.5, 0.2074], ["Si", 0.6667, 0.8333, 0.2074], ["Si", 0.5, 1.0, 0.2074], ["Si", 0.6667, 0.3333, 0.2074], ["Si", 0.8333, 0.6667, 0.2074], ["Si", 0.8333, 0.1667, 0.2074], ["C", 0.1667, 0.6667, 0.2204], ["C", 0.3333, 0.0, 0.2204], ["C", 0.1667, 0.1667, 0.2204], ["C", 0.3333, 0.5, 0.2204], ["C", 0.5, 0.8333, 0.2204], ["C", 0.5, 0.3333, 0.2204], ["C", 0.6667, 0.6667, 0.2204], ["C", 0.8333, 0.0, 0.2204], ["C", 0.6667, 0.1667, 0.2204], ["C", 0.8333, 0.5, 0.2204], ["C", 0.0, 0.8333, 0.2204], ["C", 0.0, 0.3333, 0.2204], ["H", 0.1667, 0.6667, 0.2424], ["H", 0.3333, 0.0, 0.2424], ["H", 0.1667, 0.1667, 0.2424], ["H", 0.3333, 0.5, 0.2424], ["H", 0.5, 0.8333, 0.2424], ["H", 0.5, 0.3333, 0.2424], ["H", 0.6667, 0.6667, 0.2424], ["H", 0.8333, 0.0, 0.2424], ["H", 0.6667, 0.1667, 0.2424], ["H", 0.8333, 0.5, 0.2424], ["H", 0.0, 0.8333, 0.2424], ["H", 0.0, 0.3333, 0.2424], ["N", 0.7501, 0.7896, 0.785], ["O", 0.759, 0.9164, 0.6674], ["O", 0.3091, 0.6595, 0.9675], ["O", 0.1514, 0.0474, 0.653], ["O", 0.1655, 0.4452, 0.711], ["O", 0.0936, 0.1222, 0.717], ["O", 0.851, 0.3087, 0.9143], ["O", 0.8287, 0.1587, 0.9653], ["O", 0.2213, 0.5272, 0.8256], ["Ca", 0.7943, 0.0455, 0.785], ["Ca", 0.9984, 0.9085, 0.8088], ["O", 0.4329, 0.632, 0.6575], ["Ca", 0.8277, 0.0533, 0.8654], ["O", 0.025, 0.5297, 0.9656], ["O", 0.3948, 0.4363, 0.7317], ["Ca", 0.0279, 0.2291, 0.9382], ["O", 0.3265, 0.1687, 0.966], ["Ca", 0.3075, 0.3151, 0.7818], ["Ca", 0.8879, 0.5297, 0.6302], ["O", 0.4831, 0.995, 0.9637], ["O", 0.0189, 0.5089, 0.5981], ["O", 0.7332, 0.2673, 0.8647], ["Ca", 0.6976, 0.5339, 0.8109], ["Ca", 0.4323, 0.0247, 0.7967], ["Ca", 0.972, 0.9483, 0.6878], ["O", 0.6985, 0.8548, 0.8365], ["N", 0.7393, 0.2138, 0.6462], ["O", 0.9722, 0.7825, 0.7634], ["O", 0.0049, 0.3316, 0.8686], ["Ca", 0.123, 0.9211, 0.6169], ["O", 0.8116, 0.1827, 0.8204], ["Ca", 0.0859, 0.6336, 0.8341], ["O", 0.6872, 0.533, 0.8628], ["Si", 0.3617, 0.5153, 0.8368], ["Ca", 0.007, 0.23, 0.7417], ["O", 0.0518, 0.145, 0.7829], ["O", 0.2426, 0.3929, 0.9236], ["O", 0.0734, 0.5841, 0.6602], ["Ca", 0.6202, 0.6822, 0.6862], ["N", 0.5412, 0.8687, 0.7904], ["O", 0.8767, 0.7435, 0.8965], ["O", 0.3143, 0.1316, 0.5982], ["Ca", 0.3043, 0.0148, 0.6811], ["O", 0.9548, 0.7397, 0.8462], ["O", 0.2217, 0.8252, 0.8071], ["Ca", 0.6775, 0.0561, 0.6886], ["O", 0.3751, 0.1587, 0.7654], ["O", 0.3899, 0.565, 0.8696], ["O", 0.496, 0.5083, 0.9697], ["Ca", 0.9344, 0.1118, 0.6316], ["O", 0.4927, 0.4805, 0.6005], ["Ca", 0.8369, 0.5007, 0.9353], ["O", 0.5433, 0.0399, 0.5999], ["O", 0.6465, 0.7999, 0.9662], ["Ca", 0.0887, 0.965, 0.8772], ["O", 0.163, 0.3288, 0.598], ["Ca", 0.6118, 0.8314, 0.7459], ["Ca", 0.2547, 0.2978, 0.6914], ["Ca", 0.9764, 0.3699, 0.6796], ["O", 0.1156, 0.3032, 0.6547], ["O", 0.3852, 0.685, 0.7306], ["Si", 0.7981, 0.7081, 0.7595], ["O", 0.6755, 0.9201, 0.9026], ["Ca", 0.6647, 0.0862, 0.9316], ["Si", 0.176, 0.6769, 0.9544], ["Ca", 0.2869, 0.6917, 0.6868], ["O", 0.9262, 0.5331, 0.882], ["O", 0.8601, 0.6798, 0.6], ["O", 0.7964, 0.3832, 0.704], ["N", 0.7994, 0.6636, 0.9631], ["Ca", 0.546, 0.3339, 0.736], ["O", 0.0014, 0.0183, 0.9646], ["Ca", 0.3635, 0.6215, 0.9144], ["Si", 0.8561, 0.6351, 0.8712], ["Ca", 0.3035, 0.6803, 0.7874], ["O", 0.6849, 0.326, 0.5987], ["O", 0.5848, 0.2425, 0.8211], ["O", 0.8601, 0.4532, 0.8221], ["Si", 0.695, 0.188, 0.6132], ["Si", 0.2933, 0.5097, 0.7348], ["Ca", 0.8492, 0.8912, 0.9278], ["O", 0.6684, 0.8416, 0.6], ["Ca", 0.6658, 0.6634, 0.6246], ["O", 0.998, 0.0812, 0.903], ["Ca", 0.1895, 0.2804, 0.8817], ["N", 0.3363, 0.1548, 0.8973], ["O", 0.3422, 0.6997, 0.5992], ["Ca", 0.6307, 0.7164, 0.8757], ["O", 0.7602, 0.7354, 0.7269], ["Ca", 0.913, 0.6283, 0.705], ["O", 0.4481, 0.9197, 0.6744], ["O", 0.4413, 0.2491, 0.6924], ["Ca", 0.5105, 0.8484, 0.6333], ["Ca", 0.3002, 0.0006, 0.9352], ["O", 0.2105, 0.4585, 0.7643], ["O", 0.7483, 0.5921, 0.6633], ["Ca", 0.6452, 0.3462, 0.6709], ["Ca", 0.2931, 0.2809, 0.6267], ["O", 0.6647, 0.3366, 0.9633], ["Si", 0.6374, 0.6457, 0.9547], ["N", 0.4989, 0.5932, 0.8139], ["O", 0.5879, 0.6171, 0.923], ["Ca", 0.0615, 0.27, 0.823], ["O", 0.7645, 0.0645, 0.7367], ["O", 0.7094, 0.5309, 0.7638], ["O", 0.1123, 0.8504, 0.7048], ["O", 0.201, 0.7073, 0.9226], ["O", 0.1647, 0.8134, 0.9678], ["Ca", 0.4924, 0.2831, 0.8621], ["Ca", 0.4135, 0.3385, 0.9328], ["Si", 0.886, 0.3602, 0.8826], ["Si", 0.7499, 0.2866, 0.8297], ["O", 0.0317, 0.0682, 0.8446], ["O", 0.8246, 0.1737, 0.5964], ["Ca", 0.196, 0.514, 0.6277], ["Ca", 0.1515, 0.9874, 0.7446], ["O", 0.3095, 0.3399, 0.8366], ["Si", 0.6121, 0.7751, 0.8074], ["O", 0.9966, 0.0048, 0.5979]]}, "structure_after_r2scan": {"lattice_angstrom": [[9.228, 5.328, 0.0], [-9.228, 5.328, 0.0], [0.0, 0.0, 48.567]], "sites_fractional": [["Si", 0.0024, 0.4983, 0.5653], ["Si", 0.1695, 0.8316, 0.556], ["Si", 0.0011, 0.0055, 0.5642], ["Si", 0.1712, 0.335, 0.5659], ["Si", 0.3369, 0.6708, 0.5665], ["Si", 0.3314, 0.1651, 0.5663], ["Si", 0.5055, 0.5012, 0.5662], ["Si", 0.6689, 0.8355, 0.5663], ["Si", 0.5092, 0.0029, 0.5651], ["Si", 0.6696, 0.332, 0.5647], ["Si", 0.8395, 0.6681, 0.566], ["Si", 0.8366, 0.1678, 0.5628], ["C", 0.1682, 0.6643, 0.551], ["C", 0.3386, 0.0008, 0.5526], ["C", 0.1697, 0.1684, 0.5514], ["C", 0.3381, 0.5036, 0.5528], ["C", 0.5025, 0.8352, 0.5522], ["C", 0.5012, 0.3311, 0.5528], ["C", 0.6723, 0.6692, 0.5527], ["C", 0.8338, 0.0002, 0.5511], ["C", 0.6692, 0.168, 0.5506], ["C", 0.8355, 0.5002, 0.5523], ["C", 0.0032, 0.836, 0.5514], ["C", 0.004, 0.3341, 0.5516], ["Si", 0.1667, 0.6651, 0.5118], ["Si", 0.3351, 0.0009, 0.512], ["Si", 0.1674, 0.168, 0.5129], ["Si", 0.3346, 0.5009, 0.5136], ["Si", 0.5009, 0.8334, 0.5132], ["Si", 0.4998, 0.3331, 0.5134], ["Si", 0.6672, 0.6668, 0.5135], ["Si", 0.8331, 0.0001, 0.5126], ["Si", 0.6671, 0.1666, 0.5123], ["Si", 0.8327, 0.4994, 0.5131], ["Si", 0.9995, 0.8336, 0.5118], ["Si", 0.0008, 0.3333, 0.5128], ["C", 0.1667, 0.5, 0.4996], ["C", 0.3333, 0.8333, 0.4996], ["C", 0.1667, 1.0, 0.4996], ["C", 0.3333, 0.3333, 0.4996], ["C", 0.5, 0.6667, 0.4996], ["C", 0.5, 0.1667, 0.4996], ["C", 0.6667, 0.5, 0.4996], ["C", 0.8333, 0.8333, 0.4996], ["C", 0.6667, 1.0, 0.4996], ["C", 0.8333, 0.3333, 0.4996], ["C", 0.0, 0.6667, 0.4996], ["C", 0.0, 0.1667, 0.4996], ["Si", 0.1667, 0.5, 0.4606], ["Si", 0.3333, 0.8333, 0.4606], ["Si", 0.1667, 1.0, 0.4606], ["Si", 0.3333, 0.3333, 0.4606], ["Si", 0.5, 0.6667, 0.4606], ["Si", 0.5, 0.1667, 0.4606], ["Si", 0.6667, 0.5, 0.4606], ["Si", 0.8333, 0.8333, 0.4606], ["Si", 0.6667, 1.0, 0.4606], ["Si", 0.8333, 0.3333, 0.4606], ["Si", 0.0, 0.6667, 0.4606], ["Si", 0.0, 0.1667, 0.4606], ["C", 0.1667, 0.6667, 0.4476], ["C", 0.3333, 0.0, 0.4476], ["C", 0.1667, 0.1667, 0.4476], ["C", 0.3333, 0.5, 0.4476], ["C", 0.5, 0.8333, 0.4476], ["C", 0.5, 0.3333, 0.4476], ["C", 0.6667, 0.6667, 0.4476], ["C", 0.8333, 0.0, 0.4476], ["C", 0.6667, 0.1667, 0.4476], ["C", 0.8333, 0.5, 0.4476], ["C", 0.0, 0.8333, 0.4476], ["C", 0.0, 0.3333, 0.4476], ["Si", 0.1667, 0.6667, 0.4087], ["Si", 0.3333, 0.0, 0.4087], ["Si", 0.1667, 0.1667, 0.4087], ["Si", 0.3333, 0.5, 0.4087], ["Si", 0.5, 0.8333, 0.4087], ["Si", 0.5, 0.3333, 0.4087], ["Si", 0.6667, 0.6667, 0.4087], ["Si", 0.8333, 0.0, 0.4087], ["Si", 0.6667, 0.1667, 0.4087], ["Si", 0.8333, 0.5, 0.4087], ["Si", 0.0, 0.8333, 0.4087], ["Si", 0.0, 0.3333, 0.4087], ["C", 1.0, 0.5, 0.3959], ["C", 0.1667, 0.8333, 0.3959], ["C", 0.0, 0.0, 0.3959], ["C", 0.1667, 0.3333, 0.3959], ["C", 0.3333, 0.6667, 0.3959], ["C", 0.3333, 0.1667, 0.3959], ["C", 0.5, 0.5, 0.3959], ["C", 0.6667, 0.8333, 0.3959], ["C", 0.5, 1.0, 0.3959], ["C", 0.6667, 0.3333, 0.3959], ["C", 0.8333, 0.6667, 0.3959], ["C", 0.8333, 0.1667, 0.3959], ["Si", 1.0, 0.5, 0.3569], ["Si", 0.1667, 0.8333, 0.3569], ["Si", 0.0, 0.0, 0.3569], ["Si", 0.1667, 0.3333, 0.3569], ["Si", 0.3333, 0.6667, 0.3569], ["Si", 0.3333, 0.1667, 0.3569], ["Si", 0.5, 0.5, 0.3569], ["Si", 0.6667, 0.8333, 0.3569], ["Si", 0.5, 1.0, 0.3569], ["Si", 0.6667, 0.3333, 0.3569], ["Si", 0.8333, 0.6667, 0.3569], ["Si", 0.8333, 0.1667, 0.3569], ["C", 0.1667, 0.6667, 0.3439], ["C", 0.3333, 0.0, 0.3439], ["C", 0.1667, 0.1667, 0.3439], ["C", 0.3333, 0.5, 0.3439], ["C", 0.5, 0.8333, 0.3439], ["C", 0.5, 0.3333, 0.3439], ["C", 0.6667, 0.6667, 0.3439], ["C", 0.8333, 0.0, 0.3439], ["C", 0.6667, 0.1667, 0.3439], ["C", 0.8333, 0.5, 0.3439], ["C", 0.0, 0.8333, 0.3439], ["C", 0.0, 0.3333, 0.3439], ["H", 0.1667, 0.6667, 0.3219], ["H", 0.3333, 0.0, 0.3219], ["H", 0.1667, 0.1667, 0.3219], ["H", 0.3333, 0.5, 0.3219], ["H", 0.5, 0.8333, 0.3219], ["H", 0.5, 0.3333, 0.3219], ["H", 0.6667, 0.6667, 0.3219], ["H", 0.8333, 0.0, 0.3219], ["H", 0.6667, 0.1667, 0.3219], ["H", 0.8333, 0.5, 0.3219], ["H", 0.0, 0.8333, 0.3219], ["H", 0.0, 0.3333, 0.3219], ["Si", 0.9998, 0.5049, 0.0002], ["Si", 0.1639, 0.8344, 0.0016], ["Si", 0.9957, 0.0012, 0.997], ["Si", 0.1649, 0.3322, 0.0075], ["Si", 0.3308, 0.6681, 0.0013], ["Si", 0.3323, 0.1679, 0.9988], ["Si", 0.4992, 0.498, 0.0028], ["Si", 0.6621, 0.8294, 0.9999], ["Si", 0.4956, 0.0005, 0.9969], ["Si", 0.6643, 0.3323, 0.9966], ["Si", 0.8277, 0.6671, 0.9976], ["Si", 0.8254, 0.1607, 0.9978], ["C", 0.1649, 0.667, 0.0142], ["C", 0.3313, 0.001, 0.0125], ["C", 0.1639, 0.1651, 0.0128], ["C", 0.3314, 0.5008, 0.0136], ["C", 0.4978, 0.8342, 0.012], ["C", 0.499, 0.3316, 0.0128], ["C", 0.6644, 0.6663, 0.0141], ["C", 0.8294, 0.9978, 0.012], ["C", 0.6631, 0.1659, 0.0114], ["C", 0.8317, 0.5004, 0.0113], ["C", 0.9964, 0.8343, 0.0116], ["C", 0.9964, 0.3333, 0.0113], ["Si", 0.1661, 0.6672, 0.0524], ["Si", 0.334, 0.0007, 0.0513], ["Si", 0.1661, 0.1653, 0.0522], ["Si", 0.3336, 0.5006, 0.0531], ["Si", 0.5, 0.8346, 0.0513], ["Si", 0.5008, 0.3323, 0.0515], ["Si", 0.6675, 0.667, 0.0521], ["Si", 0.8318, 0.9987, 0.051], ["Si", 0.6652, 0.1659, 0.0506], ["Si", 0.8327, 0.5003, 0.0509], ["Si", 0.9984, 0.8333, 0.051], ["Si", 0.9983, 0.3329, 0.0522], ["C", 0.1667, 0.5, 0.0647], ["C", 0.3333, 0.8333, 0.0647], ["C", 0.1667, 1.0, 0.0647], ["C", 0.3333, 0.3333, 0.0647], ["C", 0.5, 0.6667, 0.0647], ["C", 0.5, 0.1667, 0.0647], ["C", 0.6667, 0.5, 0.0647], ["C", 0.8333, 0.8333, 0.0647], ["C", 0.6667, 1.0, 0.0647], ["C", 0.8333, 0.3333, 0.0647], ["C", 0.0, 0.6667, 0.0647], ["C", 0.0, 0.1667, 0.0647], ["Si", 0.1667, 0.5, 0.1037], ["Si", 0.3333, 0.8333, 0.1037], ["Si", 0.1667, 1.0, 0.1037], ["Si", 0.3333, 0.3333, 0.1037], ["Si", 0.5, 0.6667, 0.1037], ["Si", 0.5, 0.1667, 0.1037], ["Si", 0.6667, 0.5, 0.1037], ["Si", 0.8333, 0.8333, 0.1037], ["Si", 0.6667, 1.0, 0.1037], ["Si", 0.8333, 0.3333, 0.1037], ["Si", 0.0, 0.6667, 0.1037], ["Si", 0.0, 0.1667, 0.1037], ["C", 0.1667, 0.6667, 0.1167], ["C", 0.3333, 0.0, 0.1167], ["C", 0.1667, 0.1667, 0.1167], ["C", 0.3333, 0.5, 0.1167], ["C", 0.5, 0.8333, 0.1167], ["C", 0.5, 0.3333, 0.1167], ["C", 0.6667, 0.6667, 0.1167], ["C", 0.8333, 0.0, 0.1167], ["C", 0.6667, 0.1667, 0.1167], ["C", 0.8333, 0.5, 0.1167], ["C", 0.0, 0.8333, 0.1167], ["C", 0.0, 0.3333, 0.1167], ["Si", 0.1667, 0.6667, 0.1555], ["Si", 0.3333, 0.0, 0.1555], ["Si", 0.1667, 0.1667, 0.1555], ["Si", 0.3333, 0.5, 0.1555], ["Si", 0.5, 0.8333, 0.1555], ["Si", 0.5, 0.3333, 0.1555], ["Si", 0.6667, 0.6667, 0.1555], ["Si", 0.8333, 0.0, 0.1555], ["Si", 0.6667, 0.1667, 0.1555], ["Si", 0.8333, 0.5, 0.1555], ["Si", 0.0, 0.8333, 0.1555], ["Si", 0.0, 0.3333, 0.1555], ["C", 1.0, 0.5, 0.1684], ["C", 0.1667, 0.8333, 0.1684], ["C", 0.0, 0.0, 0.1684], ["C", 0.1667, 0.3333, 0.1684], ["C", 0.3333, 0.6667, 0.1684], ["C", 0.3333, 0.1667, 0.1684], ["C", 0.5, 0.5, 0.1684], ["C", 0.6667, 0.8333, 0.1684], ["C", 0.5, 1.0, 0.1684], ["C", 0.6667, 0.3333, 0.1684], ["C", 0.8333, 0.6667, 0.1684], ["C", 0.8333, 0.1667, 0.1684], ["Si", 1.0, 0.5, 0.2074], ["Si", 0.1667, 0.8333, 0.2074], ["Si", 0.0, 0.0, 0.2074], ["Si", 0.1667, 0.3333, 0.2074], ["Si", 0.3333, 0.6667, 0.2074], ["Si", 0.3333, 0.1667, 0.2074], ["Si", 0.5, 0.5, 0.2074], ["Si", 0.6667, 0.8333, 0.2074], ["Si", 0.5, 1.0, 0.2074], ["Si", 0.6667, 0.3333, 0.2074], ["Si", 0.8333, 0.6667, 0.2074], ["Si", 0.8333, 0.1667, 0.2074], ["C", 0.1667, 0.6667, 0.2204], ["C", 0.3333, 0.0, 0.2204], ["C", 0.1667, 0.1667, 0.2204], ["C", 0.3333, 0.5, 0.2204], ["C", 0.5, 0.8333, 0.2204], ["C", 0.5, 0.3333, 0.2204], ["C", 0.6667, 0.6667, 0.2204], ["C", 0.8333, 0.0, 0.2204], ["C", 0.6667, 0.1667, 0.2204], ["C", 0.8333, 0.5, 0.2204], ["C", 0.0, 0.8333, 0.2204], ["C", 0.0, 0.3333, 0.2204], ["H", 0.1667, 0.6667, 0.2424], ["H", 0.3333, 0.0, 0.2424], ["H", 0.1667, 0.1667, 0.2424], ["H", 0.3333, 0.5, 0.2424], ["H", 0.5, 0.8333, 0.2424], ["H", 0.5, 0.3333, 0.2424], ["H", 0.6667, 0.6667, 0.2424], ["H", 0.8333, 0.0, 0.2424], ["H", 0.6667, 0.1667, 0.2424], ["H", 0.8333, 0.5, 0.2424], ["H", 0.0, 0.8333, 0.2424], ["H", 0.0, 0.3333, 0.2424], ["N", 0.7462, 0.785, 0.7814], ["O", 0.7028, 0.8608, 0.667], ["O", 0.3089, 0.6596, 0.9674], ["O", 0.0702, 0.9809, 0.6559], ["O", 0.1588, 0.4225, 0.7141], ["O", 0.1251, 0.0841, 0.7166], ["O", 0.8424, 0.3069, 0.9126], ["O", 0.8306, 0.1617, 0.9649], ["O", 0.2207, 0.5397, 0.8231], ["Ca", 0.7967, 0.0762, 0.7792], ["Ca", 0.9605, 0.9218, 0.8111], ["O", 0.4047, 0.5717, 0.6518], ["Ca", 0.84, 0.0677, 0.8665], ["O", 0.0253, 0.5307, 0.9654], ["O", 0.4228, 0.4532, 0.718], ["Ca", 0.0321, 0.2315, 0.9379], ["O", 0.3254, 0.1703, 0.966], ["Ca", 0.2996, 0.2714, 0.7874], ["Ca", 0.8733, 0.5179, 0.629], ["O", 0.485, 0.9959, 0.9637], ["O", 0.0137, 0.5042, 0.5982], ["O", 0.734, 0.2823, 0.8623], ["Ca", 0.6784, 0.5333, 0.8094], ["Ca", 0.4501, 0.0298, 0.7937], ["Ca", 0.9168, 0.93, 0.6943], ["O", 0.7385, 0.8842, 0.832], ["N", 0.7209, 0.1837, 0.6467], ["O", 0.964, 0.7529, 0.7686], ["O", 0.0001, 0.3349, 0.8676], ["Ca", 0.1254, 0.9288, 0.6176], ["O", 0.81, 0.2007, 0.8167], ["Ca", 0.0832, 0.656, 0.8193], ["O", 0.7024, 0.5561, 0.8596], ["Si", 0.3616, 0.5329, 0.8359], ["Ca", 0.0458, 0.2002, 0.7409], ["O", 0.0417, 0.1391, 0.7855], ["O", 0.2458, 0.3989, 0.9233], ["O", 0.0313, 0.5505, 0.6644], ["Ca", 0.5705, 0.6187, 0.6841], ["N", 0.5651, 0.8906, 0.7865], ["O", 0.8848, 0.7615, 0.894], ["O", 0.3177, 0.1442, 0.5994], ["Ca", 0.2537, 0.9956, 0.6831], ["O", 0.9842, 0.7581, 0.846], ["O", 0.2451, 0.8245, 0.7921], ["Ca", 0.6371, 0.0165, 0.6841], ["O", 0.3859, 0.1523, 0.7635], ["O", 0.3853, 0.5722, 0.8692], ["O", 0.4974, 0.5112, 0.9692], ["Ca", 0.9278, 0.0902, 0.6321], ["O", 0.517, 0.4968, 0.5993], ["Ca", 0.8353, 0.4984, 0.935], ["O", 0.5355, 0.028, 0.5995], ["O", 0.6482, 0.8008, 0.9658], ["Ca", 0.1003, 0.9782, 0.8772], ["O", 0.1739, 0.3324, 0.599], ["Ca", 0.6298, 0.8263, 0.7423], ["Ca", 0.2347, 0.2831, 0.6873], ["Ca", 0.9407, 0.3353, 0.6843], ["O", 0.0746, 0.2793, 0.6572], ["O", 0.3856, 0.6741, 0.7317], ["Si", 0.7986, 0.6947, 0.759], ["O", 0.6766, 0.923, 0.9008], ["Ca", 0.6651, 0.0863, 0.931], ["Si", 0.1768, 0.6776, 0.9541], ["Ca", 0.2402, 0.6852, 0.6929], ["O", 0.9209, 0.5386, 0.8833], ["O", 0.8635, 0.6805, 0.5993], ["O", 0.7468, 0.3612, 0.7054], ["N", 0.8007, 0.6632, 0.9628], ["Ca", 0.5523, 0.3358, 0.734], ["O", 0.0019, 0.0196, 0.9643], ["Ca", 0.3698, 0.6288, 0.9139], ["Si", 0.8711, 0.6515, 0.8696], ["Ca", 0.3366, 0.6774, 0.7825], ["O", 0.6819, 0.3145, 0.5992], ["O", 0.5804, 0.2566, 0.8197], ["O", 0.8543, 0.4682, 0.8193], ["Si", 0.6863, 0.1705, 0.6134], ["Si", 0.3114, 0.4971, 0.7322], ["Ca", 0.8485, 0.8931, 0.9264], ["O", 0.6639, 0.8398, 0.5995], ["Ca", 0.6859, 0.6824, 0.6259], ["O", 0.9997, 0.0893, 0.903], ["Ca", 0.1938, 0.2931, 0.8805], ["N", 0.3436, 0.1632, 0.8972], ["O", 0.3258, 0.6855, 0.5993], ["Ca", 0.6327, 0.7263, 0.8711], ["O", 0.7795, 0.7296, 0.7257], ["Ca", 0.8954, 0.6068, 0.6986], ["O", 0.4039, 0.889, 0.6717], ["O", 0.4055, 0.2364, 0.6771], ["Ca", 0.4843, 0.8125, 0.6333], ["Ca", 0.3037, 0.0038, 0.9354], ["O", 0.2654, 0.4332, 0.7632], ["O", 0.7314, 0.5653, 0.6609], ["Ca", 0.6245, 0.3197, 0.6671], ["Ca", 0.3455, 0.3333, 0.6265], ["O", 0.665, 0.3365, 0.9634], ["Si", 0.6402, 0.6473, 0.9542], ["N", 0.5091, 0.629, 0.8165], ["O", 0.5935, 0.6197, 0.9224], ["Ca", 0.0595, 0.2863, 0.8225], ["O", 0.802, 0.055, 0.7278], ["O", 0.6906, 0.519, 0.7632], ["O", 0.1247, 0.7934, 0.7095], ["O", 0.2034, 0.7089, 0.9225], ["O", 0.1665, 0.8143, 0.9676], ["Ca", 0.504, 0.2975, 0.8624], ["Ca", 0.4141, 0.3411, 0.9326], ["Si", 0.8836, 0.3682, 0.8815], ["Si", 0.7479, 0.302, 0.8274], ["O", 0.0477, 0.0934, 0.846], ["O", 0.8215, 0.1659, 0.5967], ["Ca", 0.1697, 0.4929, 0.6303], ["Ca", 0.1645, 0.922, 0.7487], ["O", 0.3184, 0.3591, 0.8346], ["Si", 0.6307, 0.7981, 0.8049], ["O", 0.994, 0.9991, 0.5971]]}, "definitions": "The barrier for holes is the channel's valence edge less the insulator's, and that for electrons is the insulator's conduction edge less the channel's. By our own rule, the glass's valence edge passes over one filled level for every 20 anions, which in oxides usually puts it 0.2 to 0.7 eV under the highest, and with nitrogen can put it further. Its conduction edge passes over up to as many empty levels that are spread over fewer than ten atoms.", "notes_on_the_results": {"known_limit": "Against 12 measured cases on GaN and SiC, ten of this method's conduction edges were within about 0.8 eV, as often high as low. MgO's was about 3 eV too low, and that of an oxide of Al and Ti 1.5 eV too high. So a change in the barrier for electrons between insulators was no better than predicting none. "}, "run_times": ["r²SCAN and HSE06 on the channel's crystal (8 atoms): 8 s on 16 vCPUs (Intel Xeon).", "melt, quench and vibrations of the glass with PET-MAD, 6 runs (116 atoms): 1,900 to 2,046 s each on 4 vCPUs (AMD EPYC).", "r²SCAN relaxation of the glass in the DFT code, 6 runs (116 atoms): 122 to 689 s each on 16 vCPUs (AMD EPYC, Intel Xeon).", "levels of the glass in the DFT code, once with HSE06 and twice with dielectric-dependent PBE0, 6 runs (116 atoms): 315 to 653 s each on 16 vCPUs (AMD EPYC, Intel Xeon).", "melt and quench of the insulator on the channel with PET-MAD, 10 runs (287 atoms): 526 to 1,738 s each on 16 vCPUs (AMD EPYC, Intel Xeon).", "r²SCAN relaxation of the stack in the DFT code, 10 runs (383 atoms): 188 to 873 s each on 16 vCPUs (AMD EPYC, Intel Xeon)."]}